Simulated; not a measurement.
{"formula": "TaCrGaC", "space_group": "P6_3mc", "property": "Bader charges", "method": {"name": "r²SCAN, with Bader's analysis of the density", "program": "our DFT code", "known_error": "In our tests on over 100 crystals, our DFT code's and VASP's mean charges of an element differed by 0.01 e in the median, and by about 0.3 e at most, in perchlorates, where our DFT code's match a calculation with all the electrons."}, "notes": ["A Bader charge is not an oxidation state: in a salt it's usually smaller, and in an alloy it also counts how the atoms share the space.", "Our own script averages the atoms' charges, and gives any maximum of the density on a bond between two like atoms of a non-metal or metalloid to those atoms.", "Electrons between the atoms, as in an electride, count as an atom's unless the density has a maximum there.", "The values leave out spin–orbit coupling.", "The remaining notes are on the crystal's structure and ground state.", "r²SCAN puts the magnetic metals Cr, Fe and Co too low in energy beside many of their compounds, so one that has been made can seem unstable, most of all where that element is among its competing phases.", "r²SCAN can give a metal moments that are too large, or that the real one lacks, and can choose the wrong order."], "structure": {"cell": {"a": 3.054, "c": 13.069}, "sites": [["Ta", "2b", "1/3", "2/3", 0], ["Cr", "2b", "1/3", "2/3", 0.3272], ["Ga", "2b", "1/3", "2/3", 0.6683], ["C", "2a", 0, 0, 0.4001]], "relaxed_in": "r²SCAN", "starting_structure": "a calculated one from the Open Quantum Materials Database"}, "values": {"mean_charges_e": {"Ta": 1.28, "Cr": 1.07, "Ga": -0.56, "C": -1.78}, "mean_basin_volumes_Å3": {"Ta": 13.8, "Cr": 9.8, "Ga": 18.5, "C": 10.7}}, "ground_state": {"method": "r²SCAN", "program": "our DFT code", "energy_above_hull_meV_per_atom": 93, "magnetic_order": "antiferromagnetic"}, "run_times": {"this_property": ["Our DFT code, r²SCAN single point with Bader charges (8 atoms, 1,024 k-points, spin-polarised): 21 s on 16 vCPUs (AMD EPYC)."]}}